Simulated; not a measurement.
{"formula": "Ba3Sr4(BO3)3F5", "space_group": "P6_3mc", "property": "effective masses", "method": {"name": "r²SCAN without spin–orbit coupling or phonons, as the bare bands' conductivity masses, averaged over each edge's carriers at 300 K", "program": "The DFT code and BoltzTraP2 26.3.1", "known_error": "We have no test on bands as narrow as its holes', whose masses depend strongly on the functional, and whose real carriers often hop as small polarons, while in our tests the electrons' masses of 12 semiconductors were 8% off HSE06's."}, "notes": ["A carrier's mass is the harmonic mean over directions.", "The distance to the next band is the least at one k-point, among the states within 0.1 eV of the edge.", "A density-of-states mass gives the effective density of states at 300 K, and can lie under the conductivity mass where a band isn't parabolic.", "Values are capped at 50 mₑ. A heavier mass is only rough, and the interpolation's noise can make it far too light.", "The remaining notes are on the crystal's structure and ground state.", "A crystal with this formula and space group has been made, but this one began from another, predicted structure, and needn't have the same arrangement of atoms.", "The gap in r²SCAN is typically 20 to 30% too narrow, by our tests."], "structure": {"cell": {"a": 10.731, "c": 7.049}, "sites": [["Ba", "6c", 0.1409, 0.8591, 0], ["Sr", "2b", "1/3", "2/3", 0.2306], ["Sr", "6c", 0.4642, 0.5358, 0.6582], ["B", "6c", 0.1889, 0.8111, 0.4383], ["O", "6c", 0.1657, 0.8343, 0.6241], ["O", "12d", 0.0906, 0.402, 0.3444], ["F", "2a", 0, 0, 0.3994], ["F", "2b", "1/3", "2/3", 0.579], ["F", "6c", 0.4223, 0.5777, 0.9831]], "relaxed_in": "r²SCAN", "starting_structure": "a calculated one from the Materials Project"}, "values": {"electron_mass_mₑ": 1.9, "electron_masses_by_direction_mₑ": {"in the ab plane": 2.2, "along c": 1.4}, "electron_density_of_states_mass_mₑ": 1.8, "effective_density_of_conduction_states_at_300_K_per_cm3": 5.9e+19, "conduction_bottom_at": "Γ", "distance_to_the_next_conduction_band_eV": 0.17, "hole_mass_mₑ": 40, "hole_masses_by_direction_mₑ": {"in the ab plane": "over 50", "along c": 17}, "hole_density_of_states_mass_mₑ": 24, "effective_density_of_valence_states_at_300_K_per_cm3": 3e+21, "valence_top_at": "M", "distance_to_the_next_valence_band_eV": 0.0}, "ground_state": {"method": "r²SCAN", "program": "dft", "energy_above_hull_meV_per_atom": 0, "magnetic_order": "none"}, "notes_on_the_results": {"notes": ["Holes, whose edge lies at M: 140 mₑ in the ab plane and 16.6 along c, with a harmonic mean of 40.3. Their density-of-states mass, with all bands and valleys, is 24.1 mₑ. At the edge's own wavevector, the next band lies 0.01 eV lower. Among the states within 0.1 eV of the edge, that vertical distance falls to zero."]}, "run_times": {"this_property": ["r²SCAN single point with band energies, 4 runs (48 atoms, 36 k-points): from 29 s (bands at 16 k-points) to 3.9 min (bands at 320 k-points) on 16 vCPUs (AMD EPYC), summing to 8.7 min.", "BoltzTraP2, band interpolation and Boltzmann transport (48 atoms, 9 bands, 64 irreducible k-points): 2 s on 4 vCPUs (AMD EPYC).", "Together these used 2.3 vCPU-hours."]}}